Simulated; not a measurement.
{"formula": "MgCu2Ga", "space_group": "Fm-3m", "property": "relaxed structure and formation energy", "method": {"name": "r²SCAN", "program": "dft", "known_error": "On alloys and other crystals with few anions or none in our tests, it missed measured formation enthalpies by 0.05 eV per atom and volumes by 1.5% on average. Its competing phases and elements may have used any of our builds. Put on one zero, their energies agreed within 0.13 meV per atom in nine of ten, but about one magnetic run in fifty ended in another state."}, "notes": ["A learned potential took the relaxation's first steps, and DFT finished it. No distortion of lower symmetry was looked for, except any that an order of spins or orbitals brings, so the crystal may be unstable against one.", "The hull is built from a list of measured and predicted phases of these elements, in the same method. Most of those were relaxed by a learned potential and then loosely by DFT, which in a few left the potential's cell as it was.", "In our tests the cohesive energies of 22 transition metals missed by 0.4 eV per atom on average, and a compound carries its elements' errors in proportion.", "The states at the Fermi level are averaged over about 0.1 eV.", "The formation energy is relative to hcp Mg, fcc Cu and α-Ga."], "values": {"formation_energy_eV_per_atom": -0.139, "energy_above_hull_meV_per_atom": 75, "cohesive_energy_eV_per_atom": 3.22, "band_gap_eV": 0.0, "states_at_fermi_level_per_eV_per_atom": 0.2, "unenhanced_sommerfeld_coefficient_mJ_per_K2_per_mol_of_atoms": 0.47, "density_g_per_cm3": 6.68, "volume_Å3_per_atom": 13.73, "magnetic_order": "none", "dimensions_of_bonding": 3, "is_polar": false, "nearest_neighbours_Å": {"Cu–Ga": 2.61, "Mg–Cu": 2.61}, "neighbours": {"Mg": "8 Cu at 2.61 Å and 6 Ga at 3.02 Å", "Cu": "4 Mg at 2.61 Å, 4 Ga at 2.61 Å and 6 Cu at 3.02 Å", "Ga": "8 Cu at 2.61 Å and 6 Mg at 3.02 Å"}, "lowest_mixture_of_other_formulas": [{"formula": "Mg2Cu3Ga", "space_group": "P6_3/mmc", "share_of_atoms": 0.594, "formation_energy_eV_per_atom": -0.238, "structure_is_from": "Alexandria"}, {"formula": "Mg2Cu6Ga5", "space_group": "Pm-3", "share_of_atoms": 0.339, "formation_energy_eV_per_atom": -0.191, "structure_is_from": "the Materials Project"}, {"formula": "Cu9Ga4", "space_group": "P-43m", "share_of_atoms": 0.068, "formation_energy_eV_per_atom": -0.118, "structure_is_from": "the Materials Project"}], "energy_above_that_mixture_meV_per_atom": 75}, "structure": {"cell": {"a": 6.034}, "sites": [["Mg", "4a", 0, 0, 0], ["Cu", "8c", 0.25, 0.25, 0.25], ["Ga", "4b", 0.5, 0.5, 0.5]], "relaxed_in": "r²SCAN", "before_relaxation": {"source": "a calculated one from the Alexandria database", "space_group": "Fm-3m", "cell": {"a": 6.108}, "sites": [["Mg", "4a", 0, 0, 0], ["Cu", "8c", 0.25, 0.25, 0.25], ["Ga", "4b", 0.5, 0.5, 0.5]]}}, "notes_on_the_results": {"notes": ["Another structure of this formula, one built by analogy with a form of MgAu₂Ga, in space group P6_3/mmc, lies 45 meV per atom below the crystal. That structure has a formation energy of −0.184 eV per atom and 14.7 Å³ per atom, and is listed with 8 atoms in its primitive cell. On its own mesh of k-points, that structure's gap is zero in r²SCAN.", "The relaxed crystal is itself among the listed phases, one built by analogy with a form of MgAg₂Ga.", "No lower state came from starting with parallel spins."]}, "run_times": {"relaxation_and_ground_state": ["The learned potential PET-MAD, first guess at the structure, which DFT may not use (4 atoms): 8 s on 4 vCPUs (AMD EPYC).", "r²SCAN single point, 4 runs (4 atoms): from 5 s (6×6×6 k-mesh, spin-polarised) to 8 s (8×8×8 k-mesh, spin-polarised, light settings) on 4 vCPUs (Intel Xeon), summing to 26 s.", "r²SCAN relaxation, 2 runs (4 atoms, 5 steps): 9 s (9×9×9 k-mesh) and 18 s (16×16×16 k-mesh) on 4 vCPUs (Intel Xeon).", "r²SCAN single point with band energies (4 atoms, 9×9×9 k-mesh, bands at 132 k-points): 11 s on 4 vCPUs (Intel Xeon).", "Together these used 4.8 vCPU-minutes."]}}